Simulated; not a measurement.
{"formula": "CsZnScS3", "space_group": "Cmcm", "property": "effective masses", "method": {"name": "r²SCAN+rVV10 without spin–orbit coupling or phonons, as the bare bands' conductivity masses, averaged over each edge's carriers at 300 K", "program": "The DFT code and BoltzTraP2 26.3.1", "known_error": "In our tests against HSE06 with spin–orbit coupling, r²SCAN's mean masses were 8% off for the electrons of 12 semiconductors and 13% off for the holes of nine, which were mostly too light."}, "notes": ["A carrier's mass is the harmonic mean over directions.", "The distance to the next band is the least at one k-point, among the states within 0.1 eV of the edge.", "Coordinates of k are in the reciprocal axes of the conventional cell.", "The remaining notes are on the crystal's structure and ground state.", "The gap in r²SCAN+rVV10 is typically 20 to 30% too narrow, by our tests."], "caution": "Some of these results are doubtful; see the notes after them.", "values": {"electron_mass_mₑ": 1.1, "electron_masses_by_direction_mₑ": {"along a": 0.7, "along c": 0.8, "along b": 43}, "electron_density_of_states_mass_mₑ": 3.0, "effective_density_of_conduction_states_at_300_K_per_cm3": 1.3e+20, "conduction_bottom_at": "zone-boundary point k = (0.5, 0.5, 0)", "distance_to_the_next_conduction_band_eV": 0.09, "hole_mass_mₑ": 0.77, "hole_masses_by_direction_mₑ": {"along a": 0.33, "along c": 1.4, "along b": 9.0}, "hole_density_of_states_mass_mₑ": 1.4, "effective_density_of_valence_states_at_300_K_per_cm3": 4e+19, "valence_top_at": "Γ", "distance_to_the_next_valence_band_eV": 0.01}, "structure": {"cell": {"a": 3.83, "b": 15.29, "c": 10.073}, "sites": [["Cs", "4c", 0, 0.2593, 0.25], ["Zn", "4c", 0, 0.5396, 0.25], ["Sc", "4a", 0, 0, 0], ["S", "4c", 0, 0.949, 0.25], ["S", "8f", 0, 0.3888, 0.5507]], "relaxed_in": "r²SCAN+rVV10", "starting_structure": "a calculated one, made by putting other elements into a structure from the Materials Project or the Crystallography Open Database and relaxing it with the learned potential PET-OMat"}, "ground_state": {"method": "r²SCAN+rVV10", "program": "dft", "energy_above_hull_meV_per_atom": 0, "magnetic_order": "none"}, "notes_on_the_results": {"notes": ["HSE06 puts the conduction bottom at zone-boundary point k = (0, 1, 0), so the electrons' masses may differ from these."]}, "run_times": {"this_property": ["r²SCAN+rVV10 single point with band energies, 6 runs (12 atoms, 48 k-points): from 7 s (bands at 48 k-points) to 13 s (bands at 320 k-points) on 16 vCPUs (AMD EPYC), summing to 66 s.", "r²SCAN+rVV10 single point with band energies (12 atoms, 48 k-points, bands at 1 k-point): 9 s on 4 vCPUs (AMD EPYC).", "BoltzTraP2, band interpolation and Boltzmann transport (12 atoms, 7 bands, 758 irreducible k-points): 25 s on 4 vCPUs (AMD EPYC).", "Together these used 20 vCPU-minutes."]}}